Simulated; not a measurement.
{"formula": "Fe2PtAu", "space_group": "P4/mmm", "property": "plasma frequency and Fermi velocity", "method": {"name": "r²SCAN", "program": "The DFT code and BoltzTraP2 26.3.1", "known_error": "In our tests on 28 metals, its plasma frequencies missed the measured ones by 13% in the median and were mostly too high, most of all in the magnets Fe and FeSn, at 1.7 and 2.6 times the measured."}, "notes": ["BoltzTraP2 interpolated the bands from 315 irreducible k-points. The sums over the Fermi surface are at 300 K, without spin–orbit coupling. The plasma frequency is Drude's, unscreened. All electrons are taken to have one mean free path λ, which isn't calculated. Correlations that make electrons heavier are left out.", "These are the figures of the magnetic order that is given, and can change much with that order.", "The remaining notes are on the crystal's structure and ground state.", "r²SCAN puts the magnetic metals Cr, Fe and Co too low in energy beside many of their compounds, so one that has been made can seem unstable, most of all where that element is among its competing phases.", "r²SCAN can give a metal moments that are too large, or that the real one lacks, and can choose the wrong order."], "values": {"plasma_frequency_eV": 6.49, "rms_fermi_velocity_1e5_m_per_s": 5.94, "resistivity_times_mean_free_path_1e-16_ohm_m2": 8.96, "lowest_plasma_frequency_eV": 5.92, "highest_plasma_frequency_eV": 6.76, "resistivity_times_mean_free_path_along_best_axis_1e-16_ohm_m2": 7.68, "resistivity_times_mean_free_path_along_worst_axis_1e-16_ohm_m2": 13.5, "spin_polarisation_of_current_percent": 49}, "structure": {"cell": {"a": 2.746, "c": 7.666}, "sites": [["Fe", "2g", 0, 0, 0.2399], ["Pt", "1c", 0.5, 0.5, 0], ["Au", "1d", 0.5, 0.5, 0.5]], "relaxed_in": "r²SCAN", "starting_structure": "a calculated one from the Alexandria database"}, "ground_state": {"method": "r²SCAN", "program": "dft", "energy_above_hull_meV_per_atom": 69, "magnetic_order": "ferromagnetic"}, "notes_on_the_results": {"notes": ["The plasma frequency is 6.76 eV in the ab plane and 5.92 along c, with a root mean square of 6.49.", "The resistivity times λ is 7.68 × 10⁻¹⁶ Ω m² in the ab plane and 13.5 along c, with a harmonic mean of 8.96.", "The mean plasma frequency is 5.61 eV for the majority spin and 3.27 eV for the minority spin, which add in squares. In these sums the two spins have 0.13 and 0.53 states per eV and atom, with root-mean-square velocities of 11.7 and 3.33 × 10⁵ m/s. With one relaxation time, the current's spin polarisation is 49%, in favour of the majority spin."]}, "run_times": {"this_property": ["r²SCAN single point with band energies (4 atoms, 3,468 k-points, bands at 126 k-points, spin-polarised): 36 s on 4 vCPUs (Intel Xeon).", "r²SCAN single point with band energies, 2 runs (4 atoms, 3,468 k-points, spin-polarised): 18 s (bands at 315 k-points) and 22 s (bands at 320 k-points) on 16 vCPUs (Intel Xeon).", "BoltzTraP2, band interpolation and Boltzmann transport, 2 runs (4 atoms, 10 bands): 20 s (126 irreducible k-points) and 22 s (315 irreducible k-points) on 4 vCPUs (AMD EPYC).", "Together these used 16 vCPU-minutes."]}}